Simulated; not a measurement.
{"formula": "La2Se2S", "space_group": "Ibam", "property": "relaxed structure and formation energy", "method": {"name": "r²SCAN+rVV10", "program": "dft"}, "notes": ["A learned potential took the relaxation's first steps, and DFT finished it. No distortion of lower symmetry was looked for, except any that an order of spins or orbitals brings, so the crystal may be unstable against one.", "The hull is built from a list of measured and predicted phases of these elements, in the same method. Most of those were relaxed by a learned potential and then loosely by DFT, which in a few left the potential's cell as it was.", "The formation energy is relative to double hcp La, trigonal Se and orthorhombic S₈.", "Our list of phases has no other structure of this formula, so none was compared."], "caution": "Some of these results are doubtful; see the notes after them.", "values": {"formation_energy_eV_per_atom": -2.32, "energy_above_hull_meV_per_atom": 102, "cohesive_energy_eV_per_atom": 5.71, "band_gap_eV": 0.59, "gap_is_direct": true, "least_direct_gap_eV": 0.59, "density_g_per_cm3": 5.35, "volume_Å3_per_atom": 29.02, "magnetic_order": "none", "dimensions_of_bonding": 3, "is_polar": false, "nearest_neighbours_Å": {"La–S": 2.82, "La–Se": 2.98}, "neighbours": {"La": "2 S at 2.82 Å and 5 Se at 2.98 to 3.35 Å [distorted LaS₂Se₅ pentagonal bipyramid]", "Se": "5 La at 2.98 to 3.35 Å", "S": "4 La at 2.82 Å"}, "lowest_mixture_of_other_formulas": [{"formula": "La2Se3", "space_group": "Pnma", "share_of_atoms": 0.5, "formation_energy_eV_per_atom": -2.356, "structure_is_by_analogy": true}, {"formula": "La2SeS2", "space_group": "Pnma", "share_of_atoms": 0.5, "formation_energy_eV_per_atom": -2.487, "structure_is_from": "our own calculations"}], "energy_above_that_mixture_meV_per_atom": 102}, "structure": {"cell": {"a": 7.81, "b": 11.611, "c": 6.4}, "sites": [["La", "8j", 0.248, 0.1109, 0], ["Se", "8j", 0.1367, 0.3566, 0], ["S", "4a", 0, 0, 0.25]], "relaxed_in": "r²SCAN+rVV10", "before_relaxation": {"source": "a calculated one from the Alexandria database", "space_group": "Ibam", "cell": {"a": 7.846, "b": 11.655, "c": 6.446}, "sites": [["La", "8j", 0.2471, 0.1101, 0], ["Se", "8j", 0.1361, 0.3568, 0], ["S", "4a", 0, 0, 0.25]]}}, "notes_on_the_results": {"notes": ["With a gap as narrow as this crystal's, r²SCAN+rVV10 can put the wrong valley lowest, as it does in Ge.", "Through its 5 Se and 2 S, La shares faces with 2 La, edges with 6 La, and corners with 8 La.", "No moments survive from a start with parallel spins.", "The band gap is direct, at the zone-boundary point k = (0, 1, 0). The valence bands are as high at Γ, to within 0.01 eV. Here k is in the reciprocal axes of the conventional cell.", "At its size, the gap in r²SCAN+rVV10 is typically 20 to 40% too narrow, by our tests, and can be under half the real one."], "on_the_method": {"known_error": "On compounds with a large volume per atom in our tests, it missed measured formation enthalpies by 0.06 eV per atom and volumes by 1.7% on average. Its competing phases and elements may have used any of our builds. Put on one zero, their energies agreed within 0.13 meV per atom in nine of ten, but about one magnetic run in fifty ended in another state."}}, "run_times": {"relaxation_and_ground_state": ["The learned potential PET-MAD, first guess at the structure, which DFT may not use (10 atoms): 27 s on 4 vCPUs (AMD EPYC).", "r²SCAN+rVV10 single point, 3 runs (10 atoms): from 21 s (144 k-points) to 33 s (192 k-points) on 4 vCPUs (Intel Xeon), summing to 77 s.", "r²SCAN+rVV10 relaxation (10 atoms, 72 k-points, 5 steps): 9 s on 16 vCPUs (Intel Xeon).", "r²SCAN+rVV10 single point with band energies (10 atoms, 72 k-points, bands at 122 k-points): 15 s on 16 vCPUs (Intel Xeon).", "r²SCAN+rVV10 single point with band energies (10 atoms, 72 k-points, bands at 28 k-points): 24 s on 4 vCPUs (Intel Xeon).", "Together these used 15 vCPU-minutes."]}}